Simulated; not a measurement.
{"formula": "Nd3Bi7", "space_group": "Immm", "property": "relaxed structure and formation energy", "method": {"name": "r²SCAN+rVV10", "program": "our DFT code"}, "notes": ["A learned potential took the relaxation's first steps, and DFT finished it. No distortion of lower symmetry was looked for, except any that an order of spins or orbitals brings, so the crystal may be unstable against one.", "The values with spin–orbit coupling rest on a further run, with no atom moved. All the others leave it out. The coupling's change in the states at the Fermi level is from a coarse mesh of k-points, which in our tests left it up to 0.06 per eV per atom off.", "The hull is built from a list of measured and predicted phases of these elements, in the same method. Most of those were relaxed by a learned potential and then loosely by DFT, which in a few left the potential's cell as it was.", "The states at the Fermi level are averaged over about 0.1 eV.", "A label such as Nd1 counts that element's sites, in the structure's order.", "The formation energy is relative to double hcp Nd and rhombohedral Bi.", "Our list of phases has no other structure of this formula, so none was compared.", "Nd is calculated as trivalent, with its 4f electrons held in the core, so their moment and levels are left out. Its PAW file is pslibrary's, regenerated with an added f projector that was set by agreement with VASP.", "Holding 4f in the core leaves false steps in formation energy from one lanthanide to the next. The energy above the hull mostly cancels these steps. A frozen 4f shell overstates the lanthanides' contraction.", "Its values with spin–orbit coupling are our DFT code's without it, plus the changes that VASP finds in r²SCAN, since our DFT code can't add it with our PAW files that hold 4f electrons in the core."], "structure": {"cell": {"a": 4.312, "b": 15.402, "c": 19.139}, "sites": [["Nd", "4i", 0, 0, 0.172], ["Nd", "8l", 0, 0.1375, 0.3676], ["Bi", "2a", 0, 0, 0], ["Bi", "2c", 0.5, 0.5, 0], ["Bi", "4g", 0, 0.3413, 0], ["Bi", "4j", 0.5, 0, 0.2998], ["Bi", "8l", 0, 0.2121, 0.1967], ["Bi", "8l", 0, 0.3587, 0.4136]], "relaxed_in": "r²SCAN+rVV10", "before_relaxation": {"source": "a calculated one from the Open Quantum Materials Database", "space_group": "Immm", "cell": {"a": 4.33, "b": 15.358, "c": 19.252}, "sites": [["Nd", "4i", 0, 0, 0.1725], ["Nd", "8l", 0, 0.1377, 0.3678], ["Bi", "2a", 0, 0, 0], ["Bi", "2c", 0.5, 0.5, 0], ["Bi", "4g", 0, 0.3377, 0], ["Bi", "4j", 0.5, 0, 0.3001], ["Bi", "8l", 0, 0.2119, 0.197], ["Bi", "8l", 0, 0.3591, 0.4139]]}}, "values": {"formation_energy_eV_per_atom": -0.709, "energy_above_hull_meV_per_atom": 18, "band_gap_eV": 0.0, "states_at_fermi_level_per_eV_per_atom": 0.53, "unenhanced_sommerfeld_coefficient_mJ_per_K2_per_mol_of_atoms": 1.25, "density_g_per_cm3": 9.9, "volume_Å3_per_atom": 31.78, "magnetic_order_without_4f_moments": "none", "formation_energy_with_spin_orbit_eV_per_atom": -0.71, "band_gap_with_spin_orbit_eV": 0.0, "states_at_fermi_level_with_spin_orbit_per_eV_per_atom": 0.46, "dimensions_of_bonding": 3, "is_polar": false, "nearest_neighbours_Å": {"Bi–Bi": 3.19, "Nd–Bi": 3.26}, "neighbours": {"Nd1 and Nd2": "9 Bi at 3.26 to 3.52 Å", "Bi1": "2 Nd at 3.29 Å and 8 Bi at 3.48 Å", "Bi2": "4 Bi at 3.26 Å and 4 Nd at 3.30 Å", "Bi3": "2 Bi at 3.26 Å and 4 Nd at 3.34 Å", "Bi4": "6 Nd (2 at 3.26 and 4 at 3.29 Å) [trigonal prism]", "Bi5": "4 Bi (2 at 3.19 and 2 at 3.21 Å) and 4 Nd (1 at 3.30, 2 at 3.40 and 1 at 3.47 Å)", "Bi6": "5 Bi (2 at 3.21, 1 at 3.31 and 2 at 3.48 Å) and 3 Nd (2 at 3.47 and 1 at 3.52 Å)"}, "lowest_mixture_of_other_formulas": [{"formula": "NdBi", "space_group": "Fm-3m", "share_of_atoms": 0.6, "formation_energy_eV_per_atom": -1.213, "structure_is_from": "the Materials Project"}, {"formula": "Bi", "share_of_atoms": 0.4}], "energy_above_that_mixture_meV_per_atom": 18}, "notes_on_the_results": {"notes": ["The relaxed crystal is itself among the listed phases, one from OQMD.", "No lower state came from starting with parallel or opposed spins."], "on_the_method": {"known_error": "On compounds with a large volume per atom in our tests, it missed measured formation enthalpies by 0.06 eV per atom and volumes by 1.7% on average. Its competing phases and elements may have used any of our builds. Put on one zero, their energies agreed within 0.13 meV per atom in nine of ten, but about one magnetic run in fifty ended in another state."}}, "run_times": {"relaxation_and_ground_state": ["The learned potential PET-OMat, first guess at the structure, which DFT may not use (20 atoms): 7 s on 4 vCPUs (AMD EPYC).", "Our DFT code, r²SCAN+rVV10 single point, 14 runs: from 10 s (20 atoms, 80 k-points, light settings) to 60 s (40 atoms, 40 k-points, spin-polarised, light settings) on 16 vCPUs (AMD EPYC), summing to 5.9 min.", "Our DFT code, r²SCAN+rVV10 relaxation (20 atoms, 81 k-points, 5 steps): 32 s on 16 vCPUs (AMD EPYC).", "Our DFT code, r²SCAN+rVV10 single point with band energies (20 atoms, 81 k-points, bands at 100 k-points): 43 s on 16 vCPUs (AMD EPYC)."]}}